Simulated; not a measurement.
{"defect": "In in place of Si", "place": "5.5 Å into the amorphous SiO₂ from interface 1, amorphous InGaZnO₄ under amorphous SiO₂", "stack": "amorphous SiO₂ on amorphous InGaZnO₄", "series": ["In on the Si site of amorphous SiO₂ in a stack of amorphous SiO₂ on amorphous InGaZnO₄, by its depth at interface 1, amorphous InGaZnO₄ under amorphous SiO₂"], "model": "The clean cell has 245 atoms and is 11.0 × 11.0 Å in the plane. It repeats 14 Å of amorphous InGaZnO₄ and 12 Å of amorphous SiO₂, with no vacuum. The periodic stack has 14 Å of amorphous InGaZnO₄ and 12 Å of amorphous SiO₂, with two abrupt interfaces and no hydrogen. Both glasses were melted and quenched together, with walls to keep their cations from mixing, on the learned potential NEP89, and then annealed on the learned potential PET-MAD, while a restraint kept the layers from polarising along the normal. This one was chosen from 8 that r²SCAN relaxed, by their energies, gaps, built-in fields and odd coordinations. r²SCAN aged it by keeping whichever of 644 local disturbances lowered it, and relaxed its atoms and its period at a fixed area. The disorder of so small a cell leaves a built-in field of about 0.6 V/nm in the amorphous SiO₂, in r²SCAN. It is one model of many possible local structures.", "method": "Plane-wave PAW DFT in our DFT code, with waves that fade out about a cutoff of 510 eV and end at 561, the one k-point (¼, ¼, ¼) and 0.01 eV of Gaussian smearing. The meta-GGA r²SCAN and the screened hybrid HSE06 each relaxed all the atoms, at a fixed lattice. The learned potential PET-MAD, which knows no charge, relaxed 48 starts near this site and proposed 14 forms. Rough neutral single points, and then the relaxed states' orbitals, suggested which charges could be stable with the Fermi level between about -0.8 and 4.2 eV on HSE06's scale below. No charge past ±4 was tried, nor past ±2 in a cell that differs from the clean one only by an O atom or an added H. r²SCAN relaxed the likeliest forms, and some that were built by rule, with the charge +1, 0 or −1. In each charge that it held, it also relaxed any new form among the lowest two that another learned potential found from those forms and 32 or more distortions. That search had two rounds, whose starts and forms are counted together, repeats included. The second had more and other distortions, and handed up to twice as many forms to r²SCAN. HSE06 relaxed the lowest of them and further starts, with the charge +1, 0 or −1. Each charge's lowest state was then solved again, in every functional, with a free spin and a search for lower electronic states. A charge counts only if it stays at the defect. Its periodic images are removed by this study's own solution of Komsa and Pasquarello's model, with a Gaussian charge and a fitted dipole between layers of calculated permittivity, lined up at the far atoms. As a check, HSE06 relaxed each state again in a cell of twice the area, without that search. A layer's band edges are calculated apart, in the same functional on a k-mesh, and lined up by the potential at its inner atoms. They are the bulk material's, and lack a thin layer's confinement, though a monolayer's are those of the lone sheet. A crystal's have r²SCAN's shift from spin–orbit coupling, which nothing else has, and a glass's lie in the tails of its bands. No energy has vibrations or temperature.", "known_errors": "Against 10 measured levels of dangling bonds at Si and SiC under SiO₂, HSE06 was 0.58 eV off on average (28% of the gap). That failed our check, as it did no better between like cases than predicting no change. On Si its +1/0 levels were on average 0.31 eV too low (28%), and its 0/−1 levels 0.13 eV too high (12%). On SiC those of a C adatom over a second-layer C, which may not be the measured centre, were 2.01 eV too high (62%). Against 46 measured levels of main-group defects in bulk crystals, placed in the middle of such stacks' channels, HSE06 gave a value for 43, and was 0.13 eV off on average (7% of the gap). That missed our marks, but beat predicting no change between like cases. Against 24 measured levels of transition metals placed likewise, HSE06 was 0.18 eV off on average (13% of the gap). That passed our check. Against 9 measured levels in insulators, which are less surely assigned, HSE06 gave a value for 7, and was 0.54 eV off on average (8% of the insulator's calculated gap), mostly too low. That missed our marks, but beat predicting no change between like cases. Against 36 measured valence offsets at insulators, HSE06 was 0.73 eV off on average (36% of their size), mostly too low. That missed our marks, but beat predicting no change between like cases. HSE06's isotropic hyperfine couplings were a median of 22% from 9 measured ones. That missed our marks, but beat predicting no change between like cases. This stack's HSE06 barrier for holes from amorphous InGaZnO₄ into amorphous SiO₂, as a mean over its interfaces, is 0.81 eV (51%) under one laboratory's measurement. A 4×4 k-mesh moved r²SCAN's formation energies of seven defects by up to 0.03 eV (about 1%) in a stack on Si that is 12 Å wide, and a Si vacancy's by 0.18 eV (about 5%) in one of 11 Å. The search for forms had one round unless the method says two, and it can miss a lower one, above all in a glass. After one round, a harder search put some charge over 0.1 eV lower in r²SCAN in 18 of 70 random defects, by 0.55 eV on average (19% of those formation energies) and up to 1.3. After two, a third round did so in 8 of 50 others, by 0.47 eV on average (23% of those formation energies) and up to 1.0. A state with fewer than two unpaired electrons had our DFT code's light search for lower electronic states, and its standard one lowered none of 180 such states. In 139 defects, VASP's r²SCAN levels on the same structures differed by 0.02 eV on average (0.8% of the first layer's HSE06 gap).", "notes": ["In HSE06's charge +1 the stack's own anions have bonded to each other (O77–O80), which takes two holes. A level that makes such a bond may be the stack's own, and the search reaches it beside only some defects.", "The defect may have further levels in its own layer's wider gap, since a charge whose orbital lies in the bands of amorphous InGaZnO₄ can't be kept on it here."], "conventions": "Edges, levels and orbitals count from each functional's own valence edge of amorphous InGaZnO₄, where that layer comes nearest to the defect. A formation energy has the Fermi level there, and exchanges atoms with tetragonal In and Si. A solid element has its r²SCAN structure, a dense k-mesh, and no spin unless it's Cr, Mn, Fe, Co or Ni. A hybrid's energy for a metal is a doubtful zero, as the program often warned there of an unstable state, and its search lowered Co and Ni by 0.1 to 0.3 eV an atom. Atoms keep their numbers in the clean stack. The near atoms' places count from the defect's centre, with z across the layers. Each is at its periodic image nearest that, so a bond may cross the cell's edge. An IAO charge is an atom's charge in our DFT code's intrinsic atomic orbitals. A distortion includes any shift of whole layers against each other, which so small a cell can exaggerate.", "the_site_in_the_clean_stack_in_HSE06": {"atoms": [{"atom": "Si159", "bonds_angstrom": ["O 1.600", "O 1.608", "O 1.615", "O 1.619"], "bond_angles_degrees": [107.3, 107.9, 108.3, 110.4, 111.0, 111.7], "iao_charge": 1.84}]}, "band_edges_eV": {"HSE06": {"amorphous InGaZnO₄": {"valence": 0.0, "conduction": 2.62}, "amorphous SiO₂": {"valence": -0.75, "conduction": 6.73}}, "HISS": {"amorphous InGaZnO₄": {"valence": 0.0, "conduction": 3.55}, "amorphous SiO₂": {"valence": -0.9, "conduction": 7.65}}, "TASK": {"amorphous InGaZnO₄": {"valence": 0.0, "conduction": 2.47}, "amorphous SiO₂": {"valence": -0.96, "conduction": 7.54}}, "r²SCAN": {"amorphous InGaZnO₄": {"valence": 0.0, "conduction": 1.51}, "amorphous SiO₂": {"valence": -0.78, "conduction": 5.59}}}, "lowest held charges as the Fermi level rises through the gap of amorphous InGaZnO₄": {"HSE06": ["+1", "0", "−1"], "HISS": ["+1", "0", "−1"], "TASK": ["−1"], "r²SCAN": ["0", "−1"]}, "charge_transition_levels": [{"charges": "+1/0", "eV": {"HSE06": 0.71, "HISS": 1.19, "TASK": -0.6}, "against amorphous InGaZnO₄": {"in the gap": ["HSE06", "HISS"], "under the valence edge": ["TASK"]}, "in_HSE06": {"both_charges_can_be_the_lowest": true, "mass_weighted_distortion_angstrom_root_u": 8.3, "note": "The two charges differ in their bonds, so the distortion and any relaxation energy include that rebonding, which may have a barrier.", "from the edges of amorphous InGaZnO₄, eV": {"over_valence": 0.71, "under_conduction": 1.92}, "from the edges of amorphous SiO₂, eV": {"over_valence": 1.45, "under_conduction": 6.02}, "eV in a cell of twice the area": 0.72}}, {"charges": "0/−1", "eV": {"HSE06": 0.93, "HISS": 1.33, "TASK": -0.09, "r²SCAN": 0.21}, "against amorphous InGaZnO₄": {"in the gap": ["HSE06", "HISS", "r²SCAN"], "under the valence edge": ["TASK"]}, "in_HSE06": {"both_charges_can_be_the_lowest": true, "mass_weighted_distortion_angstrom_root_u": 7.3, "from the edges of amorphous InGaZnO₄, eV": {"over_valence": 0.93, "under_conduction": 1.7}, "from the edges of amorphous SiO₂, eV": {"over_valence": 1.67, "under_conduction": 5.8}, "at the fixed atoms of charge 0": {"vertical_level_eV": 2.93, "relaxation_energy_eV": 2.0}, "at the fixed atoms of charge −1": {"vertical_level_eV": 0.09}, "eV in a cell of twice the area": 0.87}}], "U = E(q+1) + E(q−1) − 2E(q), in eV, by q": {"0": {"HSE06": 0.22, "HISS": 0.14, "TASK": 0.51}}, "charge_states": [{"charge": "+1", "formation_energy_eV": {"HSE06": 7.48, "HISS": 7.43}, "in_HSE06": {"net_spin_moment_mu_B": 0, "atoms": [{"atom": "In246", "bonds_angstrom": {"O97": 1.882, "O215": 1.893, "O77": 2.36, "O80": 2.369}, "bond_angles_degrees": [35.8, 92.0, 92.3, 96.9, 100.2, 167.7], "iao_charge": 1.45}], "new_bonds_angstrom": {"O77–O80": 1.45, "O77–In246": 2.36, "O80–In246": 2.37, "O97–In246": 1.88, "O215–In246": 1.89}, "largest_move_of_a_host_atom_angstrom": {"within 5 Å": 0.89, "beyond": 0.4}, "localised_orbitals": [{"eV": 4.1, "spin": "both", "filling": 0.0, "share_on_the_near_atoms": 0.8, "largest_shares": {"In246": 0.38, "O215": 0.14, "O97": 0.13}}], "included_correction_for_periodic_images_eV": 0.18, "near_atoms_angstrom": {"In246": [-0.31, 0.3, -0.31], "O77": [0.97, -1.16, 1.04], "O80": [1.88, -0.18, 0.47], "O215": [-1.01, 1.2, 1.19], "O97": [0.02, -0.58, -1.95], "Si161": [0.08, -2.21, -1.98], "Si150": [-0.12, 2.26, 2.05], "O197": [-0.97, -2.78, -0.85], "O113": [1.34, 1.62, 2.35], "Si143": [2.56, 0.87, 1.65], "Si173": [1.39, -2.71, 1.67], "O112": [1.58, -2.73, -1.71], "O219": [-1.39, 3.21, -1.07], "O96": [0.09, -3.54, 1.37], "O240": [-0.05, 3.63, 1.2], "Si146": [-1.16, -3.81, 0.39], "O91": [3.4, -0.13, 2.58]}}, "change of HSE06's formation energy in a cell of twice the area, eV": 0.02}, {"charge": "0", "formation_energy_eV": {"HSE06": 8.19, "HISS": 8.62, "r²SCAN": 7.79}, "in_HSE06": {"net_spin_moment_mu_B": 1, "atoms": [{"atom": "In246", "bonds_angstrom": {"O97": 1.935, "O215": 1.941, "O77": 2.051, "O80": 2.153}, "bond_angles_degrees": [66.2, 102.2, 105.6, 109.5, 112.5, 137.7], "iao_charge": 1.4}, {"atom": "O80", "bonds_angstrom": {"Si143": 1.66, "In246": 2.153}, "bond_angles_degrees": [118.0], "iao_charge": -0.58, "iao_charge_in_the_clean_stack": -0.93}, {"atom": "O77", "bonds_angstrom": {"Si173": 1.609, "In246": 2.051}, "bond_angles_degrees": [154.4], "iao_charge": -0.82, "iao_charge_in_the_clean_stack": -0.94}], "new_bonds_angstrom": {"O77–In246": 2.05, "O80–In246": 2.15, "O97–In246": 1.93, "O215–In246": 1.94}, "largest_move_of_a_host_atom_angstrom": {"within 5 Å": 0.78, "beyond": 0.28}, "hirshfeld_spins": {"O80": 0.63, "O77": 0.26}, "hyperfine_couplings_MHz": [{"atom": "O80", "isotope": "O-17", "isotropic": -49.6, "principal_values": [-267.9, 58.2, 60.9]}, {"atom": "O77", "isotope": "O-17", "isotropic": -85.7, "principal_values": [-177.4, -40.2, -39.5]}, {"atom": "In246", "isotope": "In-115", "isotropic": -69.1, "principal_values": [-74.8, -68.9, -63.5]}, {"atom": "Si143", "isotope": "Si-29", "isotropic": 27.2, "principal_values": [25.9, 27.8, 27.9]}], "localised_orbitals": [{"eV": 1.97, "spin": "down", "filling": 0.0, "share_on_the_near_atoms": 0.93, "largest_shares": {"O80": 0.6, "O77": 0.25}}], "included_correction_for_periodic_images_eV": 0.0, "near_atoms_angstrom": {"In246": [0.0, 0.0, 0.0], "O97": [-0.13, -0.61, -1.83], "O215": [-0.96, 1.2, 1.18], "O77": [0.9, -1.38, 1.22], "O80": [2.12, 0.3, 0.23], "Si161": [0.02, -2.2, -1.96], "Si150": [-0.12, 2.28, 2.02], "O197": [-0.97, -2.89, -0.85], "O113": [1.41, 1.77, 2.32], "Si143": [2.65, 1.07, 1.6], "Si173": [1.28, -2.87, 1.7], "O112": [1.54, -2.71, -1.74], "O219": [-1.5, 3.2, -1.11], "O240": [-0.15, 3.67, 1.2], "O96": [0.09, -3.88, 1.34], "Si146": [-1.2, -3.91, 0.39], "O91": [3.42, -0.02, 2.51]}}, "change of HSE06's formation energy in a cell of twice the area, eV": 0.03}, {"charge": "−1", "formation_energy_eV": {"HSE06": 9.12, "HISS": 9.95, "r²SCAN": 8.01}, "in_HSE06": {"net_spin_moment_mu_B": 0, "atoms": [{"atom": "In246", "bonds_angstrom": {"O97": 1.971, "O215": 1.986, "O77": 2.003, "O80": 2.011}, "bond_angles_degrees": [98.8, 104.9, 107.6, 109.5, 113.8, 120.0], "iao_charge": 1.36}], "new_bonds_angstrom": {"O77–In246": 2.0, "O80–In246": 2.01, "O97–In246": 1.97, "O215–In246": 1.99}, "largest_move_of_a_host_atom_angstrom": {"within 5 Å": 0.63, "beyond": 0.25}, "included_correction_for_periodic_images_eV": 0.15, "near_atoms_angstrom": {"In246": [0.36, -0.05, 0.13], "O97": [-0.26, -0.63, -1.65], "O215": [-0.8, 1.12, 1.24], "O77": [0.72, -1.65, 1.27], "O80": [2.2, 0.75, 0.13], "Si161": [-0.04, -2.18, -1.89], "Si150": [-0.06, 2.27, 2.04], "O197": [-0.98, -3.07, -0.89], "Si143": [2.72, 1.3, 1.52], "O113": [1.51, 1.98, 2.37], "O112": [1.51, -2.65, -1.74], "O219": [-1.57, 3.16, -1.14], "Si173": [1.16, -3.07, 1.73], "O240": [-0.23, 3.65, 1.2], "O91": [3.42, 0.1, 2.43], "Si146": [-1.22, -4.02, 0.38], "O96": [0.07, -4.18, 1.32]}}, "change of HSE06's formation energy in a cell of twice the area, eV": -0.03}], "to_add_to_HSE06's_formation_energies_eV": {"with Si from amorphous SiO₂ that is in equilibrium with the element O": -8.58}, "charges_tried_and_not_held": {"r²SCAN": {"+1": "a hole lay in the stack's own filled states, wholly or in part"}}, "agreement_of_the_functionals": {"formation_energies_of_one_sign": "3 of 3"}, "run_times": ["r²SCAN relaxation in our DFT code, 12 runs (245 atoms): 102 to 1,682 s each on 16 vCPUs (AMD EPYC, Intel Xeon, Intel Xeon Platinum 8488C).", "search of the defect's forms with the learned potential PET-MAD, 2 runs (245 atoms): 171 to 229 s each on 16 vCPUs (Intel Xeon).", "r²SCAN single point with a search for lower states in our DFT code, 3 runs (245 atoms): 126 to 216 s each on 16 vCPUs (AMD EPYC, Intel Xeon).", "r²SCAN rough single points on the proposed forms in our DFT code, 2 runs (245 atoms): 187 to 205 s each on 16 vCPUs (Intel Xeon).", "relaxations with a learned potential, and not DFT, 4 runs (245 atoms): 6 to 13 s each on one shared H100.", "HSE06 relaxation in our DFT code (245 atoms): 22 s on one H200.", "HSE06 single point with a search for lower states in our DFT code (245 atoms): 39 s on one H200.", "HSE06 relaxation in our DFT code, 7 runs (245 to 490 atoms): 17 to 89 s each on one H100.", "HSE06 single point with a search for lower states in our DFT code, 5 runs (245 atoms): 36 to 103 s each on one H100.", "HISS single point with a search for lower states in our DFT code, 3 runs (245 atoms): 51 to 62 s each on one H100.", "HISS single point with a search for lower states in our DFT code (245 atoms): 61 s on one H200.", "TASK single point with a search for lower states in our DFT code, 3 runs (245 atoms): 13 to 17 s each on one H100.", "TASK single point with a search for lower states in our DFT code (245 atoms): 119 s on 16 vCPUs (AMD EPYC)."]}